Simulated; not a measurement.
{"formula": "SrSnO3", "space_group": "Imma", "property": "point defect", "of": {"defect": "La on Sr's site"}, "method": {"name": "r²SCAN supercell at one k-point, searched from several starting structures in PBEsol, corrected for its size, and set against HSE06's band edges, with the energies of the states that are stable or nearly so from a larger supercell of 130 atoms", "program": "VASP 6.6.1, with our DFT code for the band edges and the permittivity, and pydefect 0.10.1 for the correction", "known_error": "Twenty donors' levels were 0.15 eV from measured ones on average, but the seven deeper than 0.1 eV were 0.4 off and the worst 1.4; formation energies were 0.5 eV off for Schottky and Frenkel pairs, nearly all in halides, and a like calculation of neutral oxygen vacancies was 0.8 eV off; those tests had no larger supercell."}, "notes": ["Charges from +1 to −1 were calculated, in a supercell of 60 atoms whose images lie 9.9 Å apart. There, at one mean-value k-point, away from Γ, VASP relaxed 13 defect structures with PBEsol, and then, with r²SCAN, the best at each charge that the defect held. A relaxation stops, often at its first step in the second functional, once it is predicted to gain under 4 meV more in the first or 8 meV in the second, and that gain is counted. One that runs out of steps may have up to 50 meV left. The size correction (after Kumagai and Oba) uses a static permittivity of 13 to 22 by axis.", "The remaining notes are on the crystal's structure and ground state.", "The gap in r²SCAN is typically 20 to 30% too narrow, by our tests."], "caution": "Some of these results are doubtful; see the notes after them.", "values": {"host_band_gap_eV": 3.47, "stable_charges": [1, 0], "further_charges_may_be_stable": true, "transition_levels": [{"charges": "+1/0", "above_valence_band_eV": 3.45, "below_conduction_band_eV": 0.02, "kind": "shallow donor"}], "formation_energy_with_fermi_level_at_valence_band_top_eV": {"+1": -3.07, "0": 0.38}, "formation_energy_with_fermi_level_in_mid_gap_eV": -1.33, "growth_for_these_energies": {"favours_the_defect": "most", "chemical_potentials_from_elements_at_0_K_eV": {"La": -4.51, "Sr": -2.99}, "in_equilibrium_with": ["elemental Sn", "solid La₂O₃ from the Materials Project", "solid La₂Sn₂O₇ from the Materials Project"]}}, "structure": {"cell": {"a": 5.717, "b": 8.051, "c": 5.763}, "sites": [["Sr", "4e", 0, 0.25, 0.4927], ["Sn", "4a", 0, 0, 0], ["O", "4e", 0, 0.25, 0.9268], ["O", "8g", 0.25, 0.0402, 0.25]], "relaxed_in": "r²SCAN", "starting_structure": "a calculated one from the Materials Project"}, "ground_state": {"method": "r²SCAN", "program": "our DFT code", "energy_above_hull_meV_per_atom": 0, "magnetic_order": "none"}, "notes_on_the_results": {"notes": ["The perfect crystal gains by a distortion that a defect or a carrier set off in another calculation, so it is probably unstable at 0 K, and these numbers are for the undistorted form.", "Aligned by the mean electrostatic potential, HSE06's valence-band top lies 0.81 eV below r²SCAN's, and its conduction-band bottom 0.08 eV above r²SCAN's, whose gap is 2.58 eV with the supercell's settings. These values leave out spin–orbit coupling, which hardly changes the ground state's gap. Unless it is said below, a deep level stays put while those edges move, so its depth changes by that edge's shift.", "With r²SCAN, VASP also relaxed the states that are stable or nearly so in a larger supercell, of 130 atoms whose images lie 12.7 Å apart, and corrected them likewise. That changed their energies by +0.01 eV at +1. The results include those changes, while the structures and any other state's energy are the first cell's. Counting from the valence-band top, the first cell alone gave (+1/0) shallow, about 0.017 eV from the conduction-band bottom by a hydrogen-like model.", "The level (+1/0) is shallow: no deeper state of its electron was found by a search that began in PBEsol, and a hydrogen-like model with a calculated band mass of 0.34 free-electron masses binds it by roughly 0.017 eV.", "At a charge of +1, it has 7 O at 2.43 to 2.78 Å, where Sr had 7 O at 2.50 to 2.90 Å.", "Where La has a partly filled d or f shell, its levels are less sure, since r²SCAN misplaces such a shell. At a charge of −1 the extra electrons spread widely from each of the search's usual starting structures that settled in PBEsol, whose conduction band lies too low. So four distorted starting structures were relaxed again at a k-point where that band lies 1.22 eV higher. None gave a settled structure with those electrons localised in the gap. A DX centre isn't ruled out.", "O₂ is taken as no richer than at 1000 K and 1 bar, and all else is at 0 K. With the Fermi level less than 3.07 eV above the valence-band top its energy is below zero, so it would form until it had pushed the Fermi level back.", "Only the nearest neighbours are listed, so longer bonds may be left out. HSE06 often makes so wide a gap too narrow, by a few tenths of an eV or, in the widest, by over 2 eV, so levels may lie further from one edge or both than is given, and one just inside the true gap may be missed. The edges' error also passes into the formation energies of charged states, and of those with a shallow or localised carrier.", "Another form of this crystal is 4 meV per atom lower, so this one may be unstable to a distortion that this supercell can't hold."]}, "run_times": {"this_property": ["Our DFT code, r²SCAN single point (10 atoms, 4×4×4 k-mesh): 7 s on 4 vCPUs (AMD EPYC).", "Our DFT code, HSE06 single point with band energies (10 atoms, 4×4×4 k-mesh, bands at 1 k-point): 32 s on 16 vCPUs (AMD EPYC).", "Our DFT code, r²SCAN single point with band energies (10 atoms, 5×5×5 k-mesh, bands at 4 k-points): 8 s on 4 vCPUs (AMD EPYC).", "Our DFT code, r²SCAN DFPT Γ-point phonons, permittivity and Born charges with their ground state (10 atoms, 5×5×5 k-mesh, further k-points of its own for the field's response): 25 s on 16 vCPUs (AMD EPYC).", "pydefect, finite-size charge corrections, 13 runs: 2 s each on 4 vCPUs (AMD EPYC), summing to 26 s.", "Its runs, timed or not, include those on the perfect crystal, and any on an element, but not those behind its hull of competing phases."]}}